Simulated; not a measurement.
{"material": "amorphous W₇₅Hf₁₁Ni₈Si₆", "family": "amorphous metals", "design": {"base": "W", "second": "Ni", "second_percent": 8, "third": "Si", "third_percent": 6, "fourth": "Hf", "fourth_percent": 11}, "nominal_atomic_percent": {"Hf": 11.0, "Ni": 8.0, "Si": 6.0, "W": 75.0}, "method": "One cell of this glass, which learned potentials quenched from the melt and DFT then relaxed. One cell's values scatter about the glass's. So fast a quench leaves more disorder than a real glass has, and the composition may really crystallise or unmix. VASP then calculated the cells in r²SCAN at one k-point, without spin. A cell counts as relaxed if no force is over 0.15 eV/Å. For the moduli, our DFT code relaxed the atoms of this cell further, to a tolerance of 0.01 eV/Å, in r²SCAN at one k-point, at VASP's volume and with spin treated as in VASP. No atom moved by more than 0.03 Å. Our DFT code then relaxed the atoms again under each of six strains, at ±1%. A cell gives no moduli if an atom then moves by over 0.15 Å. One k-point is coarse for a metal, so a finer mesh could move the moduli either way. The moduli are Voigt's averages, an upper bound. Neighbours are counted within the mean of their solid-angle shells, and their means are over the atoms. The mean bond length averages each kind of bond's median. The formation energy is from the elements' crystals and molecules, whose runs had their own cutoff and k-meshes, with no correction.", "check_against_measurements": {"summary": "Against measurements on amorphous metals, this method's mean error, and its root-mean-square error in a change, were: density 3% high and 9% (31 cases); Young's modulus 9% low and 17% (58 cases, and 2 with no value). Over amorphous materials of all sorts, they were 1% high and 2% for 50 bond lengths, and 1% high and 13% for 53 coordination numbers. No formation energy or thermal conductivity was compared. Magnetisations were compared almost only for alloys rich in Fe, Co and Ni. The spins start parallel, so a dilute alloy can keep a moment here and really be no ferromagnet, as Co₄₅Y₅₅ did, with 0.12 T. Moduli for which DFT relaxed the atoms under strain, as here, weren't compared with measurements. In those that were, a learned potential proposed how the atoms shift, which relaxes them less fully, and so gives stiffer values. So this record's method is probably further below measured moduli, on average, than that comparison shows.", "properties": {"density": {"bar": "missed, with an error in a change of 9%, against a bar of 5.5% and 80% for predicting no change", "least_change_taken_as_resolved": "10%"}, "Young's modulus": {"bar": "unchecked", "least_change_taken_as_resolved": "22%"}}}, "atoms_in_the_cell": {"Hf": 11, "Ni": 8, "Si": 6, "W": 75}, "density_g_per_cm3": 16.665, "youngs_modulus_gpa": 183.998, "mean_coordination": 12.52, "mean_bond_length_angstrom": 2.876, "formation_energy_ev_per_atom": 0.246, "bulk_modulus_gpa": 242.649, "shear_modulus_gpa": 66.976, "failures": [], "structure_from_the_learned_potential": {"cubic_cell_side_angstrom": 11.775, "positions_angstrom": {"Hf": [[9.364, 7.866, 11.004], [10.95, 3.631, 5.127], [8.473, 8.335, 5.844], [4.826, 10.381, 2.475], [6.111, 5.046, 7.703], [9.062, 11.407, 6.701], [8.439, 2.696, 7.298], [3.283, 3.289, 1.058], [0.026, 5.971, 10.153], [7.834, 3.062, 3.064], [3.626, 2.721, 6.366]], "Ni": [[4.344, 5.103, 5.615], [2.968, 5.59, 3.356], [6.094, 7.317, 6.189], [10.931, 4.752, 7.462], [10.16, 3.89, 2.275], [0.22, 11.593, 2.941], [11.589, 11.37, 5.536], [3.426, 11.668, 5.609]], "Si": [[7.789, 1.16, 4.998], [4.465, 6.944, 4.322], [6.42, 3.901, 0.752], [2.196, 4.504, 10.689], [7.834, 9.572, 1.929], [9.274, 5.37, 3.743]], "W": [[2.944, 2.18, 9.941], [9.781, 10.481, 3.962], [3.916, 9.421, 11.256], [5.063, 5.863, 1.778], [0.341, 8.312, 2.905], [11.255, 1.728, 7.208], [10.449, 1.339, 0.766], [3.63, 6.635, 11.343], [5.613, 1.51, 1.788], [4.104, 9.821, 7.962], [1.969, 10.191, 4.161], [1.748, 6.002, 1.167], [1.921, 7.582, 4.809], [0.947, 8.292, 11.758], [5.441, 0.871, 4.223], [8.743, 10.812, 11.514], [3.241, 8.063, 2.183], [0.969, 6.878, 7.432], [11.642, 11.148, 8.111], [4.84, 4.459, 10.466], [1.687, 5.044, 5.875], [4.717, 11.674, 9.508], [0.044, 8.784, 9.126], [5.49, 1.929, 11.033], [0.342, 5.349, 3.192], [9.677, 0.84, 9.505], [10.995, 6.519, 5.298], [2.47, 7.99, 9.333], [10.166, 1.24, 4.177], [0.204, 3.775, 0.363], [0.454, 1.471, 9.889], [4.885, 3.536, 3.379], [6.429, 7.988, 3.293], [7.962, 0.239, 2.458], [11.206, 9.018, 6.065], [5.411, 2.431, 8.4], [3.623, 7.29, 6.821], [8.545, 5.497, 6.267], [9.257, 9.745, 8.837], [5.88, 0.404, 6.759], [1.797, 9.671, 6.906], [2.267, 3.393, 3.998], [7.017, 10.336, 4.597], [10.494, 9.781, 1.5], [5.059, 7.383, 9.136], [7.448, 3.35, 9.949], [2.036, 10.847, 10.056], [8.888, 5.253, 9.067], [7.903, 6.046, 1.638], [9.402, 7.878, 3.342], [1.24, 3.496, 8.054], [11.287, 10.721, 10.955], [10.132, 7.18, 7.886], [4.452, 9.389, 5.167], [0.354, 2.405, 2.646], [7.6, 7.441, 8.417], [3.669, 0.321, 0.313], [6.21, 11.181, 0.129], [6.737, 5.547, 4.374], [3.221, 5.156, 8.452], [7.273, 0.312, 9.267], [6.26, 3.152, 5.556], [1.24, 0.972, 0.557], [8.025, 1.723, 0.164], [9.222, 4.515, 11.746], [2.529, 0.601, 7.845], [10.504, 3.342, 9.68], [6.837, 6.137, 10.876], [10.686, 6.497, 1.292], [1.91, 10.286, 1.373], [6.653, 9.328, 10.107], [5.963, 8.205, 0.613], [2.879, 0.896, 2.969], [1.268, 1.382, 5.205], [6.623, 9.781, 7.465]]}}, "structure_relaxed_by_dft": {"cubic_cell_side_angstrom": 11.776, "positions_angstrom": {"Hf": [[9.309, 7.87, 11.125], [11.075, 3.666, 5.186], [8.453, 8.258, 5.74], [4.857, 10.38, 2.476], [6.12, 5.089, 7.725], [9.04, 11.323, 6.738], [8.503, 2.721, 7.204], [3.222, 3.374, 1.099], [0.037, 6.037, 10.132], [7.806, 3.037, 3.147], [3.655, 2.663, 6.452]], "Ni": [[4.348, 5.076, 5.623], [3.0, 5.52, 3.334], [6.068, 7.281, 6.21], [11.007, 4.888, 7.463], [10.098, 3.755, 2.195], [0.199, 11.475, 3.01], [11.504, 11.308, 5.548], [3.521, 11.581, 5.61]], "Si": [[7.79, 1.128, 5.028], [4.457, 6.88, 4.29], [6.406, 3.931, 0.741], [2.175, 4.566, 10.698], [7.695, 9.615, 1.829], [9.359, 5.346, 3.657]], "W": [[2.935, 2.224, 9.92], [9.649, 10.546, 3.906], [3.932, 9.468, 11.246], [5.106, 5.89, 1.809], [0.312, 8.328, 2.902], [11.195, 1.644, 7.124], [10.329, 1.057, 1.3], [3.654, 6.641, 11.34], [5.579, 1.565, 1.778], [4.105, 9.783, 7.982], [2.02, 10.151, 4.153], [1.749, 6.061, 1.175], [1.966, 7.533, 4.738], [0.939, 8.342, 0.024], [5.428, 0.932, 4.239], [8.788, 10.961, 11.533], [3.257, 8.064, 2.132], [0.903, 7.035, 7.378], [11.636, 11.134, 8.098], [4.834, 4.489, 10.413], [1.714, 5.123, 5.939], [4.697, 11.69, 9.509], [0.035, 8.846, 9.188], [5.513, 1.982, 11.022], [0.448, 5.103, 3.127], [9.744, 0.881, 9.511], [10.983, 6.496, 5.222], [2.487, 8.029, 9.356], [10.168, 1.281, 4.278], [0.205, 3.714, 0.311], [0.496, 1.508, 9.836], [4.879, 3.546, 3.409], [6.416, 7.971, 3.315], [7.809, 0.22, 2.537], [11.279, 8.959, 5.59], [5.471, 2.465, 8.443], [3.605, 7.272, 6.828], [8.586, 5.512, 6.245], [9.264, 9.805, 8.985], [5.995, 0.43, 6.804], [1.781, 9.657, 6.863], [2.303, 3.343, 4.179], [6.924, 10.369, 4.687], [10.404, 9.701, 1.492], [5.059, 7.429, 9.101], [7.553, 3.353, 9.942], [2.053, 10.866, 10.116], [8.94, 5.327, 9.025], [7.885, 5.956, 1.652], [9.143, 7.893, 3.14], [1.228, 3.375, 7.908], [11.312, 10.782, 10.995], [10.125, 7.319, 7.855], [4.403, 9.281, 5.127], [0.407, 2.335, 2.743], [7.631, 7.514, 8.406], [3.641, 0.392, 0.3], [6.228, 11.232, 0.125], [6.761, 5.55, 4.365], [3.173, 5.141, 8.447], [7.282, 0.366, 9.294], [6.246, 3.121, 5.607], [1.129, 1.012, 0.576], [8.059, 1.804, 0.244], [9.29, 4.611, 11.669], [2.505, 0.549, 7.822], [10.567, 3.408, 9.563], [6.873, 6.127, 10.828], [10.754, 6.425, 1.351], [1.92, 10.328, 1.4], [6.741, 9.36, 10.158], [5.896, 8.138, 0.553], [2.895, 0.89, 2.959], [1.305, 1.23, 5.245], [6.61, 9.808, 7.459]]}}, "run_times": ["tight r²SCAN relaxation in our DFT code, 6 runs (100 atoms): 39 to 85 s each on 16 vCPUs (AMD EPYC, Intel Xeon).", "r²SCAN relaxations in our DFT code at a strain of each sign, 32 runs (100 atoms): 71 to 393 s each on 16 vCPUs (AMD EPYC, Intel Xeon)."]}